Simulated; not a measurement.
{"formula": "LuCoC", "space_group": "P4_2/mmc", "property": "surface energy and work function", "of": {"face": "(1 0 0)", "terminations": ["Lu2C, with Co2C at 1.80 Å beneath it as cut", "Co2C, with Lu2C at 1.80 Å beneath it as cut"]}, "method": {"name": "r²SCAN on a slab", "program": "dft", "known_error": "In our r²SCAN tests on four faces of Fe and Ni, work functions were 0.25 to 1.0 eV too low, and Fe's mean surface energy matched measurement; other magnets' are untested."}, "notes": ["The slab was started in the crystal's magnetic order, and no other was tried at the face.", "The surface stress is rough: in our test on one face of a metal, it went from 0.8 to 1.9 N/m with the mesh and the thickness.", "The moments are sizes, for each element's outermost atoms, however deep those lie. Each is within a sphere whose radius is about 0.4 of its atom's shortest bond, so a change in that bond at the face changes the value by that alone.", "The cut breaks 33.7 Lu–Co (3.03 to 3.04 Å), 8.4 Lu–C (2.44 Å) and 4.2 Co–C (1.80 Å) bonds per nm², for the two new faces together.", "The slab's two sides differ, so its energy and stress are their means, and any pair of numbers is in the order of the terminations.", "The slab is bare and stoichiometric. A learned potential (PET-OMat) chose its cut and starting positions, from which r²SCAN relaxed it, with its middle held. A reconstruction may have been missed, and no other thickness was tried.", "The remaining notes are on the crystal's structure and ground state.", "r²SCAN can give a metal moments that are too large, or that the real one lacks, and can choose the wrong order."], "values": {"mean_surface_energy_J_per_m2": 2.26, "work_function_eV": [3.54, 4.5], "mean_tensile_surface_stress_averaged_over_directions_N_per_m": 0.7, "outer_atoms_move_out_from_slab_middle_A": [{"Lu": -0.12, "C": 0.06}, {"Co": -0.11, "C": -0.09}], "moment_within_spheres_of_topmost_atoms_μB": [{"Co": 1.25}, {"Co": 1.58}], "their_moment_within_spheres_in_the_crystal_μB": [{"Co": 1.31}, {"Co": 1.31}]}, "structure": {"cell": {"a": 3.598, "c": 6.606}, "sites": [["Lu", "2e", 0, 0, 0.25], ["Co", "2b", 0.5, 0.5, 0], ["C", "2c", 0, 0.5, 0]], "relaxed_in": "r²SCAN", "starting_structure": "a calculated one from the Materials Project", "slab": {"atoms": 72, "thickness_A": 10.8, "surface_cell": {"a": 7.2, "b": 13.21, "gamma": 90.0}}}, "ground_state": {"method": "r²SCAN", "program": "dft", "energy_above_hull_meV_per_atom": 0, "magnetic_order": "antiferromagnetic"}, "run_times": {"this_property": ["The learned potential PET-OMat, first guess at the structure, which DFT may not use (24 atoms): 12 s on 4 vCPUs (AMD EPYC).", "The learned potential PET-OMat, screening and relaxations of candidate slabs, 4 runs (at most 96 atoms): from 91 s (1 face) to 7.3 min (7 faces) on 16 vCPUs (AMD EPYC), summing to 15 min.", "r²SCAN relaxation in a fixed cell, unfinished (72 atoms, 18 k-points, spin-polarised, cell with vacuum): 5.0 h on 16 vCPUs (AMD EPYC).", "r²SCAN relaxation in a fixed cell, 6 runs (spin-polarised, cell with vacuum): from 2.5 min (48 atoms, 36 k-points, 5 steps) to 17 min (72 atoms, 18 k-points, 8 steps) on 16 vCPUs, summing to 50 min.", "r²SCAN single point, 9 runs (spin-polarised): from 1.9 min (48 atoms, 64 k-points, cell with vacuum) to 14 min (72 atoms, 64 k-points, cell with vacuum) on 16 vCPUs, summing to 59 min.", "Together these used 113 vCPU-hours.", "These runs were for 7 cuts of its faces together."]}}